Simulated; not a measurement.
{"formula": "Ba2Y(CO3)2F3", "space_group": "Pbcn", "property": "vacancy", "of": {"defect": "C vacancy", "charge": 0}, "method": {"name": "r²SCAN supercell, relaxed in a fixed cell", "program": "dft", "known_error": "In 25 pure metals the vacancy's energy was 0.3 eV from the measured one on average and up to 1.1 eV off, and five vacancies other than O's in compounds with a gap were 0.2 to 1.1 eV too low; no alloy or metallic compound was checked, and of magnetic compounds only two oxides, whose O vacancies were 0.3 and 0.9 eV too high."}, "notes": ["It is in a supercell of 112 atoms that repeats every 11.7 Å.", "In the compound the chemical potential of C is at most its element's, and wherever it is lower, the vacancy costs less by as much.", "Only the neutral defect was calculated, though in a crystal with a gap a charged one may cost less.", "The remaining notes are on the crystal's structure and ground state.", "The gap in r²SCAN is typically 20 to 30% too narrow, by our tests."], "structure": {"cell": {"a": 9.467, "b": 6.96, "c": 11.805}, "sites": [["Ba", "8d", 0.1203, 0.2382, 0.0711], ["Y", "4c", 0, 0.7726, 0.25], ["C", "8d", 0.1943, 0.4795, 0.3204], ["O", "8d", 0.0894, 0.4797, 0.8862], ["O", "8d", 0.1876, 0.4562, 0.7176], ["O", "8d", 0.202, 0.1197, 0.8552], ["F", "4c", 0, 0.1003, 0.25], ["F", "8d", 0.0941, 0.1504, 0.578]], "relaxed_in": "r²SCAN", "starting_structure": "a measured one from the Crystallography Open Database"}, "values": {"formation_energy_with_its_atom_put_in_its_element_eV": 6.83, "the_same_with_no_atom_moved_eV": 10.06, "element_as": "graphite (space group P6_3/mmc)", "change_of_net_moment_muB": 0.0}, "ground_state": {"method": "r²SCAN", "program": "dft", "energy_above_hull_meV_per_atom": 0, "magnetic_order": "none"}, "notes_on_the_results": {"notes": ["Relaxing moves the nearest atoms: 3 O by between 1.07 Å inwards and 0.15 Å outwards. The distances that shorten by 0.4 Å or more, to under 3.6 Å, are 2 O–O from 2.24 to 1.45 Å, 1 O–Y from 4.12 to 2.95 Å, 1 Ba–O from 3.88 to 3.28 Å and 1 O–O from 3.60 to 3.03 Å.", "The crystal's gap in r²SCAN is 6.08 eV, and the vacancy leaves 2.0 electrons in it, about 1.8 eV above the valence band, and 2.0 empty states in it, about 5.4 eV above the valence band.", "A learned potential (PET-OMat) gave DFT its first guess. It also pushed the atoms around this vacancy to look for other minima, and the lowest that it reached in that way led DFT to a higher form. Six further starting structures for DFT had a new bond between two of the vacancy's anions, or one anion moved into the empty site. One of the first kind gave the lowest form. Also relaxed: the same site from a pushed guess, 0.10 eV higher (its largest move is O's 0.92 Å, its shortest new contact is O–O at 1.44 Å and its highest filled level lies about 2.0 eV above the valence band); the same site from the undistorted crystal, 0.14 eV higher (its largest move is O's 1.03 Å, its shortest new contact is O–O at 1.43 Å and its highest filled level lies about 1.9 eV above the valence band)."]}, "run_times": {"this_property": ["The learned potential PET-OMat, relaxations of a supercell with a vacancy (111 atoms, 1 defect position): 3.3 min on 16 vCPUs (AMD EPYC).", "r²SCAN relaxation in a fixed cell, 9 runs (4 k-points): from 18 s (112 atoms, 5 steps) to 2.9 min (111 atoms, 15 steps) on 16 vCPUs, summing to 11 min.", "r²SCAN single point, 21 runs: from 19 s (111 atoms, 4 k-points, spin-polarised) to 2.2 min (111 atoms, 16 k-points) on 16 vCPUs, summing to 18 min.", "r²SCAN single point (56 atoms, 8 k-points): 34 s on 4 vCPUs (Intel Xeon).", "r²SCAN single point (111 atoms, 4 k-points, spin-polarised): 3.9 min on 4 vCPUs (Intel Xeon).", "Together these used 8.7 vCPU-hours.", "Its runs, timed or not, include those on the perfect crystal, but not any shared ones behind its element's energy."]}}